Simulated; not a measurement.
{"series": "Ions by the loss of Et from SnH₄₋ₙEtₙ, in the gas", "what_changes": "the number of H ligands that Et replaces, n", "about": "These values are gathered from the members' own records, and the series may have further members that aren't given here. A pair of members is compared in the methods that have both. The methods disagree on it if two put it in opposite orders, each by more than any stated margin, and it's otherwise too close to tell if one is within that margin. Signs are counted likewise. A percentage is null where the mean size is within the margin. Agreement between methods doesn't show that they're right.", "quantities": [{"quantity": "the threshold at 0 K of dissociative attachment, with the electron on what is lost, in eV", "methods_and_checks": ["A threshold is the least energy that an electron has to bring for the parts at rest, with no barrier or resonance calculated, and a negative one means that the step gives out energy. Single points in PySCF, in a triple-zeta basis with diffuse functions (quadruple zeta for CCSD(T)), on ωB97X-D3(BJ) structures, with a shared spin–orbit shift and, unless the value is vertical, zero-point energy. A member may never have been made. Each ion has the lowest form that any start reached. Other isomers weren't searched for, and may lie lower. Thresholds of attachment aren't checked against measurements."], "members": [{"member": "e⁻ + SnH3Et → SnH3 + C2H5⁻", "ωB97M-V": 2.97, "PBE0-D3(BJ)": 3.02, "r²SCAN-D4": 2.88, "B2GP-PLYP-D3(BJ)": 3.06, "CCSD(T)": 2.99}, {"member": "e⁻ + SnH2Et2 → SnH2Et + C2H5⁻", "ωB97M-V": 2.97, "PBE0-D3(BJ)": 3.01, "r²SCAN-D4": 2.87, "B2GP-PLYP-D3(BJ)": 3.05, "CCSD(T)": 3.01}, {"member": "e⁻ + SnHEt3 → SnHEt2 + C2H5⁻", "ωB97M-V": 2.99, "PBE0-D3(BJ)": 3.02, "r²SCAN-D4": 2.87, "B2GP-PLYP-D3(BJ)": 3.06, "CCSD(T)": 3.03}, {"member": "e⁻ + SnEt4 → SnEt3 + C2H5⁻", "ωB97M-V": 3.01, "PBE0-D3(BJ)": 3.03, "r²SCAN-D4": 2.87, "B2GP-PLYP-D3(BJ)": 3.07, "CCSD(T)": 3.04}], "agreement": {"margin": 0.05, "all methods": {"on_each_member's_sign": {"agree": 4, "disagree": 0}, "on_each_pair's_order": {"agree": 0, "disagree": 0, "too_close_to_tell": 6}}, "PBE0-D3(BJ) against ωB97M-V": {"on_each_member's_sign": {"agree": 4, "disagree": 0}, "on_each_pair's_order": {"agree": 0, "disagree": 0, "too_close_to_tell": 6}, "mean_difference": 0.035, "mean_absolute_difference_as_percent_of_the_mean_size": 1.2, "mean_absolute_difference_in_changes_between_members_as_percent_of_their_mean_size": null}, "r²SCAN-D4 against ωB97M-V": {"on_each_member's_sign": {"agree": 4, "disagree": 0}, "on_each_pair's_order": {"agree": 0, "disagree": 0, "too_close_to_tell": 6}, "mean_difference": -0.113, "mean_absolute_difference_as_percent_of_the_mean_size": 3.8, "mean_absolute_difference_in_changes_between_members_as_percent_of_their_mean_size": null}, "B2GP-PLYP-D3(BJ) against ωB97M-V": {"on_each_member's_sign": {"agree": 4, "disagree": 0}, "on_each_pair's_order": {"agree": 0, "disagree": 0, "too_close_to_tell": 6}, "mean_difference": 0.075, "mean_absolute_difference_as_percent_of_the_mean_size": 2.5, "mean_absolute_difference_in_changes_between_members_as_percent_of_their_mean_size": null}, "CCSD(T) against ωB97M-V": {"on_each_member's_sign": {"agree": 4, "disagree": 0}, "on_each_pair's_order": {"agree": 0, "disagree": 0, "too_close_to_tell": 6}, "mean_difference": 0.0325, "mean_absolute_difference_as_percent_of_the_mean_size": 1.1, "mean_absolute_difference_in_changes_between_members_as_percent_of_their_mean_size": null}}}, {"quantity": "the threshold at 0 K of dissociative ionisation, in eV", "methods_and_checks": ["A threshold is the least energy that an electron has to bring for the parts at rest, with no barrier or resonance calculated, and a negative one means that the step gives out energy. Single points in PySCF, in a triple-zeta basis with diffuse functions (quadruple zeta for CCSD(T)), on ωB97X-D3(BJ) structures, with a shared spin–orbit shift and, unless the value is vertical, zero-point energy. A member may never have been made. Each ion has the lowest form that any start reached. Other isomers weren't searched for, and may lie lower. The check that follows covers only the members that are marked as within it. On 16 measured thresholds of dissociative ionisation (of halomethanes, three hydrides and three carbonyls), ωB97M-V is off by a mean of 0.25 eV (2.1%), which passes the limit of 3% that was set beforehand, as do its trends."], "members": [{"member": "e⁻ + SnH3Et → SnH3⁺ + C2H5 + 2 e⁻", "ωB97M-V": 10.28, "PBE0-D3(BJ)": 10.26, "r²SCAN-D4": 10.19, "B2GP-PLYP-D3(BJ)": 10.28, "CCSD(T)": 10.39}, {"member": "e⁻ + SnH2Et2 → SnH2Et⁺ + C2H5 + 2 e⁻", "ωB97M-V": 9.7, "PBE0-D3(BJ)": 9.61, "r²SCAN-D4": 9.54, "B2GP-PLYP-D3(BJ)": 9.66, "CCSD(T)": 9.81}, {"member": "e⁻ + SnHEt3 → SnHEt2⁺ + C2H5 + 2 e⁻", "ωB97M-V": 9.24, "PBE0-D3(BJ)": 9.11, "r²SCAN-D4": 9.02, "B2GP-PLYP-D3(BJ)": 9.19, "CCSD(T)": 9.35}, {"member": "e⁻ + SnEt4 → SnEt3⁺ + C2H5 + 2 e⁻", "ωB97M-V": 8.88, "PBE0-D3(BJ)": 8.72, "r²SCAN-D4": 8.61, "B2GP-PLYP-D3(BJ)": 8.81, "CCSD(T)": 8.98}], "agreement": {"margin": 0.05, "all methods": {"on_each_member's_sign": {"agree": 4, "disagree": 0}, "on_each_pair's_order": {"agree": 6, "disagree": 0}}, "PBE0-D3(BJ) against ωB97M-V": {"on_each_member's_sign": {"agree": 4, "disagree": 0}, "on_each_pair's_order": {"agree": 6, "disagree": 0}, "mean_difference": -0.1, "mean_absolute_difference_as_percent_of_the_mean_size": 1.0, "mean_absolute_difference_in_changes_between_members_as_percent_of_their_mean_size": 9.9}, "r²SCAN-D4 against ωB97M-V": {"on_each_member's_sign": {"agree": 4, "disagree": 0}, "on_each_pair's_order": {"agree": 6, "disagree": 0}, "mean_difference": -0.185, "mean_absolute_difference_as_percent_of_the_mean_size": 1.9, "mean_absolute_difference_in_changes_between_members_as_percent_of_their_mean_size": 12.9}, "B2GP-PLYP-D3(BJ) against ωB97M-V": {"on_each_member's_sign": {"agree": 4, "disagree": 0}, "on_each_pair's_order": {"agree": 6, "disagree": 0}, "mean_difference": -0.04, "mean_absolute_difference_as_percent_of_the_mean_size": 0.4, "mean_absolute_difference_in_changes_between_members_as_percent_of_their_mean_size": 4.7}, "CCSD(T) against ωB97M-V": {"on_each_member's_sign": {"agree": 4, "disagree": 0}, "on_each_pair's_order": {"agree": 6, "disagree": 0}, "mean_difference": 0.108, "mean_absolute_difference_as_percent_of_the_mean_size": 1.1, "mean_absolute_difference_in_changes_between_members_as_percent_of_their_mean_size": 0.6}}}, {"quantity": "the threshold at 0 K of dissociative attachment, with the electron on what remains, in eV", "methods_and_checks": ["A threshold is the least energy that an electron has to bring for the parts at rest, with no barrier or resonance calculated, and a negative one means that the step gives out energy. Single points in PySCF, in a triple-zeta basis with diffuse functions (quadruple zeta for CCSD(T)), on ωB97X-D3(BJ) structures, with a shared spin–orbit shift and, unless the value is vertical, zero-point energy. A member may never have been made. Each ion has the lowest form that any start reached. Other isomers weren't searched for, and may lie lower. Thresholds of attachment aren't checked against measurements."], "members": [{"member": "e⁻ + SnH3Et → SnH3⁻ + C2H5", "ωB97M-V": 0.86, "PBE0-D3(BJ)": 0.8, "r²SCAN-D4": 0.6, "B2GP-PLYP-D3(BJ)": 0.9, "CCSD(T)": 0.88}, {"member": "e⁻ + SnH2Et2 → SnH2Et⁻ + C2H5", "ωB97M-V": 0.98, "PBE0-D3(BJ)": 0.94, "r²SCAN-D4": 0.72, "B2GP-PLYP-D3(BJ)": 0.99, "CCSD(T)": 1.0}, {"member": "e⁻ + SnHEt3 → SnHEt2⁻ + C2H5", "ωB97M-V": 1.09, "PBE0-D3(BJ)": 1.06, "r²SCAN-D4": 0.82, "B2GP-PLYP-D3(BJ)": 1.08, "CCSD(T)": 1.09}, {"member": "e⁻ + SnEt4 → SnEt3⁻ + C2H5", "ωB97M-V": 1.15, "PBE0-D3(BJ)": 1.13, "r²SCAN-D4": 0.87, "B2GP-PLYP-D3(BJ)": 1.13, "CCSD(T)": 1.14}], "agreement": {"margin": 0.05, "all methods": {"on_each_member's_sign": {"agree": 4, "disagree": 0}, "on_each_pair's_order": {"agree": 5, "disagree": 0, "too_close_to_tell": 1}}, "PBE0-D3(BJ) against ωB97M-V": {"on_each_member's_sign": {"agree": 4, "disagree": 0}, "on_each_pair's_order": {"agree": 6, "disagree": 0}, "mean_difference": -0.0375, "mean_absolute_difference_as_percent_of_the_mean_size": 3.7, "mean_absolute_difference_in_changes_between_members_as_percent_of_their_mean_size": 13.3}, "r²SCAN-D4 against ωB97M-V": {"on_each_member's_sign": {"agree": 4, "disagree": 0}, "on_each_pair's_order": {"agree": 5, "disagree": 0, "too_close_to_tell": 1}, "mean_difference": -0.268, "mean_absolute_difference_as_percent_of_the_mean_size": 26.2, "mean_absolute_difference_in_changes_between_members_as_percent_of_their_mean_size": 7.1}, "B2GP-PLYP-D3(BJ) against ωB97M-V": {"on_each_member's_sign": {"agree": 4, "disagree": 0}, "on_each_pair's_order": {"agree": 5, "disagree": 0, "too_close_to_tell": 1}, "mean_difference": 0.005, "mean_absolute_difference_as_percent_of_the_mean_size": 2.0, "mean_absolute_difference_in_changes_between_members_as_percent_of_their_mean_size": 20.4}, "CCSD(T) against ωB97M-V": {"on_each_member's_sign": {"agree": 4, "disagree": 0}, "on_each_pair's_order": {"agree": 5, "disagree": 0, "too_close_to_tell": 1}, "mean_difference": 0.0075, "mean_absolute_difference_as_percent_of_the_mean_size": 1.2, "mean_absolute_difference_in_changes_between_members_as_percent_of_their_mean_size": 11.2}}}]}